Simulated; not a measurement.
{"formula": "Sc4As3", "space_group": "I-43d", "property": "relaxed structure and formation energy", "method": {"name": "r²SCAN", "program": "dft", "known_error": "On compounds other than oxides and halides in our tests, it missed measured formation enthalpies by 0.06 eV per atom and volumes by 1.6% on average. Its competing phases and elements may have used any of our builds. Put on one zero, their energies agreed within 0.13 meV per atom in nine of ten, but about one magnetic run in fifty ended in another state."}, "notes": ["A learned potential took the relaxation's first steps, and DFT finished it. No distortion of lower symmetry was looked for, except any that an order of spins or orbitals brings, so the crystal may be unstable against one.", "The hull is built from a list of measured and predicted phases of these elements, in the same method. Most of those were relaxed by a learned potential and then loosely by DFT, which in a few left the potential's cell as it was.", "In our tests the cohesive energies of 22 transition metals missed by 0.4 eV per atom on average, and a compound carries its elements' errors in proportion.", "The states at the Fermi level are averaged over about 0.1 eV.", "Our list of phases has no other structure of this formula, so none was compared."], "caution": "Some of these results are doubtful; see the notes after them.", "structure": {"cell": {"a": 8.181}, "sites": [["Sc", "16c", 0.0698, 0.0698, 0.0698], ["As", "12a", 0.375, 0, 0.25]], "relaxed_in": "r²SCAN", "before_relaxation": {"source": "a calculated one, made by putting other elements into a structure from the Materials Project or the Crystallography Open Database and relaxing it with the learned potential PET-OMat", "space_group": "I-43d", "cell": {"a": 8.191}, "sites": [["Sc", "16c", 0.0697, 0.0697, 0.0697], ["As", "12a", 0.375, 0, 0.25]]}}, "values": {"formation_energy_eV_per_atom": -1.355, "energy_above_hull_meV_per_atom": 46, "cohesive_energy_eV_per_atom": 4.89, "band_gap_eV": 0.0, "states_at_fermi_level_per_eV_per_atom": 0.64, "unenhanced_sommerfeld_coefficient_mJ_per_K2_per_mol_of_atoms": 1.52, "density_g_per_cm3": 4.91, "volume_Å3_per_atom": 19.55, "magnetic_order": "ferromagnetic", "kind_of_order_is_decided_in_this_method": true, "net_moment_μB_per_formula_unit": 2.56, "dimensions_of_bonding": 3, "is_polar": false, "nearest_neighbours_Å": {"Sc–As": 2.72}, "neighbours": {"Sc": "6 As (3 at 2.72 and 3 at 2.96 Å) and 5 Sc (3 at 3.16 and 2 at 3.54 Å) [ScAs₆ octahedron, angles 81 to 107°]", "As": "8 Sc (4 at 2.72 and 4 at 2.96 Å)"}, "lowest_mixture_of_other_formulas": [{"formula": "Sc3As2", "space_group": "Pnma", "share_of_atoms": 0.714, "formation_energy_eV_per_atom": -1.324, "structure_is_from": "the Materials Project"}, {"formula": "ScAs", "space_group": "Fm-3m", "share_of_atoms": 0.286, "formation_energy_eV_per_atom": -1.593, "structure_is_from": "the Materials Project"}], "energy_above_that_mixture_meV_per_atom": 46}, "notes_on_the_results": {"notes": ["Through its 6 As, Sc shares faces with 5 Sc, edges with 6 Sc, and corners with 15 Sc (Sc–As–Sc 131 to 161°).", "The formation energy is relative to hcp Sc (ferromagnetic in r²SCAN, unlike the real metal; the moments lower that metal by about 40 meV per Sc atom) and black As (not its usual form).", "The relaxed crystal is itself among the listed phases, one from OQMD.", "DFT often gives a metal weak moments that the real one lacks, so this one's may not be real."]}, "run_times": {"relaxation_and_ground_state": ["The learned potential PET-MAD, first guess at the structure, which DFT may not use (14 atoms): 13 s on 4 vCPUs (AMD EPYC).", "r²SCAN single point, 5 runs (14 atoms): from 12 s (6×6×6 k-mesh, light settings) to 44 s (7×7×7 k-mesh, spin-polarised) on 4 vCPUs (AMD EPYC), summing to 2.0 min.", "r²SCAN single point, 3 runs (28 atoms, 108 k-points, spin-polarised, light settings): 16 to 45 s each on 16 vCPUs (AMD EPYC), summing to 98 s.", "r²SCAN relaxation, 2 runs (14 atoms, 6×6×6 k-mesh, 5 steps): 11 s and 29 s (spin-polarised) on 16 vCPUs (AMD EPYC).", "r²SCAN single point (14 atoms, 6×6×6 k-mesh, spin-polarised, light settings): 1.7 min on 4 vCPUs (AMD EPYC).", "r²SCAN single point, 2 runs (14 atoms, 6×6×6 k-mesh, spin-polarised, light settings): 39 to 68 s each on 16 vCPUs (AMD EPYC).", "r²SCAN single point with band energies, 3 runs (14 atoms, 7×7×7 k-mesh, spin-polarised): from 20 s to 23 s (both of those: bands at 50 k-points) on 16 vCPUs (AMD EPYC), summing to 63 s.", "Together these used 98 vCPU-minutes."]}}